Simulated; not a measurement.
{"series": "Ions by the loss of OH from GeMe₃₋ₙ(OH)ₙ, in the gas", "what_changes": "the number of Me ligands that OH replaces, n", "about": "These values are gathered from the members' own records, and the series may have further members that aren't given here. A pair of members is compared in the methods that have both. The methods disagree on it if two put it in opposite orders, each by more than any stated margin, and it's otherwise too close to tell if one is within that margin. Signs are counted likewise. A percentage is null where the mean size is within the margin. Agreement between methods doesn't show that they're right.", "quantities": [{"quantity": "the threshold at 0 K of dissociative attachment, with the electron on what is lost, in eV", "methods_and_checks": ["A threshold is the least energy that an electron has to bring for the parts at rest, with no barrier or resonance calculated, and a negative one means that the step gives out energy. Single points in PySCF, in a triple-zeta basis with diffuse functions (quadruple zeta for CCSD(T)), on ωB97X-D3(BJ) structures, with a shared spin–orbit shift and, unless the value is vertical, zero-point energy. A member may never have been made. Each ion has the lowest form that any start reached. Other isomers weren't searched for, and may lie lower. Thresholds of attachment aren't checked against measurements."], "members": [{"member": "e⁻ + GeMe(OH)2 → GeMe(OH) + OH⁻", "ωB97M-V": 0.96, "PBE0-D3(BJ)": 1.17, "r²SCAN-D4": 1.23, "B2GP-PLYP-D3(BJ)": 1.02, "CCSD(T)": 0.97}, {"member": "e⁻ + Ge(OH)3 → Ge(OH)2 + OH⁻", "ωB97M-V": 0.29, "PBE0-D3(BJ)": 0.5, "r²SCAN-D4": 0.56, "B2GP-PLYP-D3(BJ)": 0.33, "CCSD(T)": 0.3}], "agreement": {"margin": 0.05, "all methods": {"on_each_member's_sign": {"agree": 2, "disagree": 0}, "on_each_pair's_order": {"agree": 1, "disagree": 0}}, "PBE0-D3(BJ) against ωB97M-V": {"on_each_member's_sign": {"agree": 2, "disagree": 0}, "on_each_pair's_order": {"agree": 1, "disagree": 0}, "mean_difference": 0.21, "mean_absolute_difference_as_percent_of_the_mean_size": 33.6, "mean_absolute_difference_in_changes_between_members_as_percent_of_their_mean_size": 0.0}, "r²SCAN-D4 against ωB97M-V": {"on_each_member's_sign": {"agree": 2, "disagree": 0}, "on_each_pair's_order": {"agree": 1, "disagree": 0}, "mean_difference": 0.27, "mean_absolute_difference_as_percent_of_the_mean_size": 43.2, "mean_absolute_difference_in_changes_between_members_as_percent_of_their_mean_size": 0.0}, "B2GP-PLYP-D3(BJ) against ωB97M-V": {"on_each_member's_sign": {"agree": 2, "disagree": 0}, "on_each_pair's_order": {"agree": 1, "disagree": 0}, "mean_difference": 0.05, "mean_absolute_difference_as_percent_of_the_mean_size": 8.0, "mean_absolute_difference_in_changes_between_members_as_percent_of_their_mean_size": 3.0}, "CCSD(T) against ωB97M-V": {"on_each_member's_sign": {"agree": 2, "disagree": 0}, "on_each_pair's_order": {"agree": 1, "disagree": 0}, "mean_difference": 0.01, "mean_absolute_difference_as_percent_of_the_mean_size": 1.6, "mean_absolute_difference_in_changes_between_members_as_percent_of_their_mean_size": 0.0}}}, {"quantity": "the threshold at 0 K of dissociative ionisation, in eV", "methods_and_checks": ["A threshold is the least energy that an electron has to bring for the parts at rest, with no barrier or resonance calculated, and a negative one means that the step gives out energy. Single points in PySCF, in a triple-zeta basis with diffuse functions (quadruple zeta for CCSD(T)), on ωB97X-D3(BJ) structures, with a shared spin–orbit shift and, unless the value is vertical, zero-point energy. A member may never have been made. Each ion has the lowest form that any start reached. Other isomers weren't searched for, and may lie lower. The check that follows covers only the members that are marked as within it. On 16 measured thresholds of dissociative ionisation (of halomethanes, three hydrides and three carbonyls), ωB97M-V is off by a mean of 0.25 eV (2.1%), which passes the limit of 3% that was set beforehand, as do its trends."], "members": [{"member": "e⁻ + GeMe(OH)2 → GeMe(OH)⁺ + OH + 2 e⁻", "ωB97M-V": 11.11, "PBE0-D3(BJ)": 11.08, "r²SCAN-D4": 11.14, "B2GP-PLYP-D3(BJ)": 11.16, "CCSD(T)": 11.28}, {"member": "e⁻ + Ge(OH)3 → Ge(OH)2⁺ + OH + 2 e⁻", "ωB97M-V": 11.71, "PBE0-D3(BJ)": 11.66, "r²SCAN-D4": 11.69, "B2GP-PLYP-D3(BJ)": 11.75, "CCSD(T)": 11.86}], "agreement": {"margin": 0.05, "all methods": {"on_each_member's_sign": {"agree": 2, "disagree": 0}, "on_each_pair's_order": {"agree": 1, "disagree": 0}}, "PBE0-D3(BJ) against ωB97M-V": {"on_each_member's_sign": {"agree": 2, "disagree": 0}, "on_each_pair's_order": {"agree": 1, "disagree": 0}, "mean_difference": -0.04, "mean_absolute_difference_as_percent_of_the_mean_size": 0.4, "mean_absolute_difference_in_changes_between_members_as_percent_of_their_mean_size": 3.3}, "r²SCAN-D4 against ωB97M-V": {"on_each_member's_sign": {"agree": 2, "disagree": 0}, "on_each_pair's_order": {"agree": 1, "disagree": 0}, "mean_difference": 0.005, "mean_absolute_difference_as_percent_of_the_mean_size": 0.2, "mean_absolute_difference_in_changes_between_members_as_percent_of_their_mean_size": 8.3}, "B2GP-PLYP-D3(BJ) against ωB97M-V": {"on_each_member's_sign": {"agree": 2, "disagree": 0}, "on_each_pair's_order": {"agree": 1, "disagree": 0}, "mean_difference": 0.045, "mean_absolute_difference_as_percent_of_the_mean_size": 0.4, "mean_absolute_difference_in_changes_between_members_as_percent_of_their_mean_size": 1.7}, "CCSD(T) against ωB97M-V": {"on_each_member's_sign": {"agree": 2, "disagree": 0}, "on_each_pair's_order": {"agree": 1, "disagree": 0}, "mean_difference": 0.16, "mean_absolute_difference_as_percent_of_the_mean_size": 1.4, "mean_absolute_difference_in_changes_between_members_as_percent_of_their_mean_size": 3.3}}}, {"quantity": "the threshold at 0 K of dissociative attachment, with the electron on what remains, in eV", "methods_and_checks": ["A threshold is the least energy that an electron has to bring for the parts at rest, with no barrier or resonance calculated, and a negative one means that the step gives out energy. Single points in PySCF, in a triple-zeta basis with diffuse functions (quadruple zeta for CCSD(T)), on ωB97X-D3(BJ) structures, with a shared spin–orbit shift and, unless the value is vertical, zero-point energy. A member may never have been made. Each ion has the lowest form that any start reached. Other isomers weren't searched for, and may lie lower. Thresholds of attachment aren't checked against measurements."], "members": [{"member": "e⁻ + GeMe(OH)2 → GeMe(OH)⁻ + OH", "ωB97M-V": 2.44, "PBE0-D3(BJ)": 2.4, "r²SCAN-D4": 2.42, "B2GP-PLYP-D3(BJ)": 2.5, "CCSD(T)": 2.47}, {"member": "e⁻ + Ge(OH)3 → Ge(OH)2⁻ + OH", "ωB97M-V": 1.95, "PBE0-D3(BJ)": 1.94, "r²SCAN-D4": 1.99, "B2GP-PLYP-D3(BJ)": 2.03, "CCSD(T)": 2.03}], "agreement": {"margin": 0.05, "all methods": {"on_each_member's_sign": {"agree": 2, "disagree": 0}, "on_each_pair's_order": {"agree": 1, "disagree": 0}}, "PBE0-D3(BJ) against ωB97M-V": {"on_each_member's_sign": {"agree": 2, "disagree": 0}, "on_each_pair's_order": {"agree": 1, "disagree": 0}, "mean_difference": -0.025, "mean_absolute_difference_as_percent_of_the_mean_size": 1.1, "mean_absolute_difference_in_changes_between_members_as_percent_of_their_mean_size": 6.1}, "r²SCAN-D4 against ωB97M-V": {"on_each_member's_sign": {"agree": 2, "disagree": 0}, "on_each_pair's_order": {"agree": 1, "disagree": 0}, "mean_difference": 0.01, "mean_absolute_difference_as_percent_of_the_mean_size": 1.4, "mean_absolute_difference_in_changes_between_members_as_percent_of_their_mean_size": 12.2}, "B2GP-PLYP-D3(BJ) against ωB97M-V": {"on_each_member's_sign": {"agree": 2, "disagree": 0}, "on_each_pair's_order": {"agree": 1, "disagree": 0}, "mean_difference": 0.07, "mean_absolute_difference_as_percent_of_the_mean_size": 3.2, "mean_absolute_difference_in_changes_between_members_as_percent_of_their_mean_size": 4.1}, "CCSD(T) against ωB97M-V": {"on_each_member's_sign": {"agree": 2, "disagree": 0}, "on_each_pair's_order": {"agree": 1, "disagree": 0}, "mean_difference": 0.055, "mean_absolute_difference_as_percent_of_the_mean_size": 2.5, "mean_absolute_difference_in_changes_between_members_as_percent_of_their_mean_size": 10.2}}}]}